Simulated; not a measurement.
{"formula": "ScPtSi", "space_group": "P-62m", "property": "orbital make-up of the electronic states", "method": {"name": "r²SCAN, with Löwdin's projections of the states", "program": "our DFT code", "known_error": "In our tests on 61 crystals, our DFT code and VASP agreed within 0.05 eV on a centre and 1 point on a share nine times in ten, but another choice of orbitals often changes a share by 10 to 60% of itself, and typically moves a centre by 0.1 eV, or by 0.3 for an early metal's d and 0.7 for a metal's p."}, "notes": ["Our DFT code projects the states on free atoms' orbitals, made orthogonal by Löwdin's method, and our own script averages over energy, so counts and shares are approximate.", "A shell's centre is the mean energy of the middle 80% of its filled states, over all its element's atoms, and its marks are the means around their 10% and 90% points. Its count includes its share of the bonds, so a formally empty shell has one too.", "Energies are from the Fermi level, and states are counted down to −12 eV, or −17 for Sc 3d and Si 3p. A shell may have gaps between its marks, so its centre is a mean and needn't be a level. Weight in a distant band can pull a mark far out, and the centre too.", "Densities of states are of both spins, and are converged to about 5%, except beside narrow peaks and in dips. Those at the Fermi level are averaged over about 0.1 eV, so beside a steep edge they take in its tail.", "The rest of the states lies in shells that aren't named, such as most elements' outer s, or in no orbital, as between the atoms. Most metals' empty p shells aren't projected on, so their neighbours' counts and shares take in part of that weight.", "The d shell of Sc is wide enough to take in part of the neighbours' states, so its weight in the filled states and at the Fermi level can be too high.", "These states are calculated without spin–orbit coupling, which would split Pt 5d."], "caution": "The crystal's structure or ground state is in some doubt; see the notes after the results.", "values": {"filled_shells": {"Sc 3d": {"electrons_per_atom": 1.9, "centre_eV": -2.43, "lower_mark_eV": -6.8, "upper_mark_eV": -0.3}, "Pt 5d": {"electrons_per_atom": 8.9, "centre_eV": -4.32, "lower_mark_eV": -6.3, "upper_mark_eV": -2.3}, "Si 3p": {"electrons_per_atom": 3.1, "centre_eV": -3.71, "lower_mark_eV": -6.5, "upper_mark_eV": -1.0}}, "states_at_the_fermi_level_per_eV_per_atom": 0.39, "mean_states_per_eV_per_atom_in_ranges_from_the_fermi_level": {"−1.5 to 0 eV": 0.46, "−0.3 to 0 eV": 0.42, "0 to 0.3 eV": 0.39, "0 to 1.5 eV": 0.4}, "shares_at_the_fermi_level_percent": {"Sc 3d": 45, "Pt 5d": 24, "Si 3p": 21, "the rest": 10}, "states_at_the_fermi_level_per_eV_per_atom_of_its_element": {"Sc 3d": 0.52, "Pt 5d": 0.28, "Si 3p": 0.25}}, "structure": {"cell": {"a": 6.489, "c": 3.997}, "sites": [["Sc", "3f", 0.428, 0, 0], ["Pt", "3g", 0.7484, 0, 0.5], ["Si", "1a", 0, 0, 0], ["Si", "2d", "1/3", "2/3", 0.5]], "relaxed_in": "r²SCAN", "starting_structure": "a calculated one from the Alexandria database"}, "ground_state": {"method": "r²SCAN", "program": "our DFT code", "energy_above_hull_meV_per_atom": 54, "magnetic_order": "none"}, "notes_on_the_results": {"notes": ["Within 1.5 eV of the Fermi level the density of states, per eV and atom and averaged over about 0.1 eV, is highest (0.69) at the upper end of that range. Within 1.5 eV of the Fermi level it is lowest (0.31) at +1.00 eV.", "The remaining notes are on the crystal's structure and ground state.", "The crystal lies 54 meV per atom above another structure of this formula, one from the Materials Project in space group Pnma."]}, "run_times": {"this_property": ["Our DFT code, r²SCAN single point with density of states (9 atoms, 441 k-points, 2,448-point k-mesh for the density of states): 32 s on 16 vCPUs (Intel Xeon)."]}}